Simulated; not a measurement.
{"formula": "FeCo2AlC", "space_group": "P4/mmm", "property": "altermagnetism and spin splitting", "method": {"name": "r²SCAN", "program": "dft", "known_error": "Its classing of a given order agreed with a second analysis for all 137 antiferromagnets in our tests, so it is as sure as the calculated order and structure."}, "notes": ["The remaining notes are on the crystal's structure and ground state.", "r²SCAN puts the magnetic metals Cr, Fe and Co too low in energy beside many of their compounds, so one that has been made can seem unstable, most of all where that element is among its competing phases.", "r²SCAN can give a metal moments that are too large, or that the real one lacks, and can choose the wrong order."], "caution": "The crystal's structure or ground state is in some doubt; see the notes after the results.", "values": {"is_altermagnet": false, "largest_spin_moment_within_a_sphere_μB": 1.76}, "structure": {"cell": {"a": 3.708, "c": 3.765}, "sites": [["Fe", "1a", 0, 0, 0], ["Co", "2e", 0, 0.5, 0.5], ["Al", "1c", 0.5, 0.5, 0], ["C", "1b", 0, 0, 0.5]], "relaxed_in": "r²SCAN", "starting_structure": "a calculated one from the Alexandria database"}, "ground_state": {"method": "r²SCAN", "program": "dft", "energy_above_hull_meV_per_atom": 256, "magnetic_order": "antiferromagnetic"}, "notes_on_the_results": {"notes": ["In the calculated order, spins are opposed in half of the Co–Co pairs at 2.62 Å and in half of the Co–Fe pairs at 2.64 Å. The real crystal's pattern can be another.", "It isn't an altermagnet, since a translation takes one spin's atoms to the other's, which makes the two spins' bands the same at every k-point. None of the orders that were searched is one.", "The remaining notes are on the crystal's structure and ground state.", "In its magnetic order, a distortion strains the crystal by up to 0.7% and shifts atoms by up to 0.02 Å, which is averaged out in the structure that is given."]}}